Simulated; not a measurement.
{"formula": "HgIn2Te4", "space_group": "I-42m", "property": "relaxed structure and ground state", "method": {"name": "LDA", "program": "dft", "in_general": "The crystal is relaxed with density functional theory in a plane-wave PAW code, using LDA, the local density approximation, with spin. DFT starts from a learned potential's guess (PET-MAD or PET-OMat) where that lies near the starting structure, and from the starting structure too where the guess goes far. A few collinear magnetic orders are tried wherever a moment survives, and the relaxation keeps the starting symmetry unless such an order lowers it. All this is at 0 K, for perfectly ordered crystals, without zero-point energy, spin–orbit coupling, a Hubbard U or long-range dispersion forces.", "caveats": ["Spin–orbit coupling, which is left out, may narrow or close this gap. In our tests on 257 tellurides, pooled over methods from PBE and r²SCAN to hybrids and G₀W₀, it took 0.2 eV off the gap in the median, and up to 0.6.", "Its PAW files were made for PBE, and in tests two programs' LDA formation energies typically differed by 0.01 eV per atom, and by 0.02 in oxides.", "Two orderings of Hg and In have been reported. This is the one in I-42m, and the one in I-4 is calculated apart."]}, "values": {"volume_Å3_per_atom": 32.99, "density_g_per_cm3": 6.76, "formation_energy_eV_per_atom": -0.25, "band_gap_eV": 0.35, "least_direct_gap_eV": 0.35, "magnetic_order": "none"}, "structure": {"cell": {"a": 6.107, "c": 12.384}, "sites": [["Hg", "2a", 0, 0, 0], ["In", "4d", 0, 0.5, 0.25], ["Te", "8i", 0.2841, 0.2841, 0.1098]], "relaxed_in": "LDA", "starting_structure": "a guess, made by ordering Hg and In as in a defect stannite, in the cell of an entry of the Crystallography Open Database", "before_relaxation": {"space_group": "I-42m", "cell": {"a": 6.186, "c": 12.37}, "sites": [["Hg", "2a", 0, 0, 0], ["In", "4d", 0, 0.5, 0.25], ["Te", "8i", 0.273, 0.273, 0.113]]}}, "notes_on_the_results": {"notes": ["Relaxed HgIn₂Te₄: space group I-42m, 7 atoms in the primitive cell, 32.99 Å³ per atom, 6.76 g/cm³", "Neighbours: Hg has 4 Te at 2.80 Å [HgTe₄ tetrahedron, angles 104 to 122°]. In has 4 Te at 2.79 Å [InTe₄ tetrahedron, angles 103 to 113°]. Te has 2 In at 2.79 Å and 1 Hg at 2.80 Å.", "Formation energy: −0.250 eV per atom, from solid Hg (space group R-3m), tetragonal In (space group I4/mmm) and trigonal Te (space group P3_121).", "Magnetism: no moments survive from a start with parallel spins.", "Band gap (LDA): 0.35 eV, direct, at Γ. Spin–orbit coupling, which is left out, may narrow or close this gap. In our tests on 257 tellurides, pooled over methods from PBE and r²SCAN to hybrids and G₀W₀, it took 0.2 eV off the gap in the median, and up to 0.6."]}, "run_times": {"this_calculation": ["The learned potential PET-MAD, first guess at the structure, which DFT may not use (7 atoms): 16 s on 4 vCPUs (AMD EPYC).", "LDA single point, 5 runs (7 atoms): from 2 s (75 k-points, light settings) to 19 s (75 k-points, spin-polarised, light settings) on 4 vCPUs, summing to 52 s.", "LDA relaxation (7 atoms, 75 k-points, 6 steps): 30 s on 4 vCPUs (AMD EPYC).", "LDA single point with band energies, 3 runs (7 atoms, 5×5×5 k-mesh): from 5 s (bands at 3 k-points) to 33 s (bands at 70 k-points) on 4 vCPUs, summing to 43 s.", "Together these used 9.4 vCPU-minutes."]}}